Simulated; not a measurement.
{"formula": "Y2Cu2Sn3", "space_group": "Cmcm", "property": "optical response and colour of a metal", "method": {"name": "r²SCAN", "program": "dft", "known_error": "In our tests on 21 metals, its reflectance near 633 nm missed the measured one by 4 percentage points in the median, but by 19 to 28 in copper, TiN and AuAl₂, and in an earlier test by 38 in VN."}, "notes": ["The spectrum is that of independent particles, without local fields or spin–orbit coupling. The free electrons' damping isn't calculated, but taken as 0.1 eV. The transitions between bands are smeared by 0.1 eV, and their lifetimes, which would smooth peaks and dips, are left out.", "A reflectance is a flat surface's at normal incidence, and the colour is that of its mirror reflection in daylight. They and ε are means over polarisations. The film is free-standing and has that mean ε, and the sunlight is AM1.5G. The sphere is far smaller than the wavelength, and a value for a range is a mean over photon energy.", "r²SCAN puts the filled d bands of Cu too high, so any transitions from them begin too low, in a true metal by some tenths of an eV.", "The lowest plasmon is taken as the first energy at which ε₁ rises through zero with an ε₂ under 2, or under 5 if that zero is sharp. The strongest peak of energy loss can lie far higher. Over 8 eV ε₁ often grazes zero, so the plasmon can be many eV wide, and another zero could have counted. Its energy hasn't been tested against measurement.", "The remaining notes are on the crystal's structure and ground state.", "r²SCAN puts grey tin, the reference for Sn, about 0.1 eV per atom too far below white tin, the metal (against the real difference in Mehl et al., arXiv:2010.07168). So a metal's formation energy can be about 0.1 eV too high for each Sn atom, as our fit to measured intermetallics also finds, with a wide scatter. That changes its energy above the hull only where elemental Sn is a competing phase."], "structure": {"cell": {"a": 4.502, "b": 19.343, "c": 7.05}, "sites": [["Y", "4c", 0, 0.0407, 0.25], ["Y", "4c", 0, 0.8395, 0.25], ["Cu", "8f", 0, 0.2966, 0.5549], ["Sn", "4c", 0, 0.2143, 0.25], ["Sn", "8f", 0, 0.4272, 0.0451]], "relaxed_in": "r²SCAN", "starting_structure": "a guess, made by putting other elements into a known structure and scaling its cell"}, "values": {"unscreened_plasma_energy_of_free_electrons_eV": 2.79, "least_unscreened_plasma_energy_over_polarisations_eV": 1.94, "polarisation_of_plasmon_and_onset": "along c", "lowest_plasmon_eV": 13.87, "interband_onset_eV": null, "reflectance_percent": {"450 nm": 53, "550 nm": 53, "633 nm": 54, "650 nm": 54}, "permittivity_at_633_nm": {"ε1": 3.5, "ε2": 25}, "interband_ε2": {"0.5 eV": 50, "0.75 eV": 28, "1 eV": 26, "1.25 eV": 25, "1.5 eV": 23, "2 eV": 24, "3 eV": 18, "5 eV": 7.6}, "colour_CIELAB": {"L*": 78, "a*": 1, "b*": 1, "C*": 2}, "sunlight_absorbed_by_an_opaque_piece_percent": 46, "daylight_through_a_10_nm_film_percent": 21, "width_of_hyperbolic_range_eV": 0.0, "absorption_of_a_small_sphere_in_water_um2_per_um3": {"400 to 700 nm": 12, "700 to 1350 nm": 4.9}, "mean_interband_ε2_from_800_to_2500_nm": 29}, "ground_state": {"method": "r²SCAN", "program": "dft", "energy_above_hull_meV_per_atom": 46, "magnetic_order": "none"}, "notes_on_the_results": {"notes": ["The free electrons' plasma energy is 2.79 eV (3.0 along a, 1.9 along b and 3.2 along c). The plasmon is given for light polarised along c, where the crystal conducts best. That polarisation's ε₁ first rises through zero at 0.79 eV, but with an ε₂ of 25 that is too damped to count as a plasmon. The lowest zero that is sharp, or has little loss, is the plasmon at 13.87 eV.", "For light polarised along c, the ε₂ of the transitions between bands is already over 1 at 0.3 eV, the lowest energy that is looked at, so no onset is given. A clear window, in which it stays under 1 just above the plasmon, is looked for only where the plasmon lies under 5 eV.", "At 633 nm, by axis, ε is 9.3 + 17i along a, −3.3 + 33i along b and 4.4 + 24i along c. Depending on the polarisation, it reflects 46% along a, 63% along b and 54% along c, a contrast of 17 points.", "The absorption of a small sphere of it in water has no strong, clear peak between 0.5 and 5 eV, but rises to 70 μm² per μm³ by 5 eV. The sphere's plasmon needs ε₁ near −3.5 and a small ε₂.", "From 1.90 eV to 3.57 eV, ε₁ is negative for one polarisation and positive for another, and that is the widest of several such stretches. But to count as hyperbolic it has to be larger in size than ε₂ in both, and no such range is 0.05 eV wide. Within that stretch it comes nearest at 2.16 eV, where ε is 7.8 + 20i along a, −5.8 + 23i along b and 3.0 + 20i along c."]}, "run_times": {"this_property": ["r²SCAN single point with independent-particle optics (14 atoms, 240 k-points, 120-point k-mesh for the optics, 211 bands, k·p interpolation between the k-points): 53 s on 16 vCPUs (AMD EPYC)."]}}